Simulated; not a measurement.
{"formula": "LiTaIr2", "space_group": "Fm-3m", "property": "plasma frequency and Fermi velocity", "method": {"name": "r²SCAN", "program": "The DFT code and BoltzTraP2 26.3.1", "known_error": "In our tests on 28 metals, its plasma frequencies missed the measured ones by 13% in the median and were mostly too high, most of all in the magnets Fe and FeSn, at 1.7 and 2.6 times the measured."}, "notes": ["BoltzTraP2 interpolated the bands from 120 irreducible k-points. The sums over the Fermi surface are at 300 K, without spin–orbit coupling. The plasma frequency is Drude's, unscreened. All electrons are taken to have one mean free path λ, which isn't calculated. Correlations that make electrons heavier are left out."], "caution": "Some of these results are doubtful; see the notes after them.", "values": {"plasma_frequency_eV": 1.38, "rms_fermi_velocity_1e5_m_per_s": 4.48, "resistivity_times_mean_free_path_1e-16_ohm_m2": 125}, "structure": {"cell": {"a": 6.116}, "sites": [["Li", "4a", 0, 0, 0], ["Ta", "4b", 0.5, 0.5, 0.5], ["Ir", "8c", 0.25, 0.25, 0.25]], "relaxed_in": "r²SCAN", "starting_structure": "a calculated one from the Materials Project"}, "ground_state": {"method": "r²SCAN", "program": "dft", "energy_above_hull_meV_per_atom": 0, "magnetic_order": "none"}, "notes_on_the_results": {"notes": ["On their own k-mesh, these sums have 0.052 states per eV and atom at the Fermi level.", "In this method it has few carriers, whose number rests on a slight overlap of the bands, so these figures are only rough."]}, "run_times": {"this_property": ["r²SCAN single point with band energies, 3 runs (4 atoms, 9×9×9 k-mesh): from 5 s (bands at 56 k-points) to 9 s (bands at 320 k-points) on 4 vCPUs (Intel Xeon), summing to 20 s.", "BoltzTraP2, band interpolation and Boltzmann transport, 2 runs (4 atoms, 5 bands): 11 s (120 irreducible k-points) and 14 s (56 irreducible k-points) on 4 vCPUs (AMD EPYC).", "Together these used 3.0 vCPU-minutes."]}}